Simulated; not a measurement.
{"material": "amorphous Al₀.₆Mg₀.₄O₁.₁₁N₀.₁₂ on GaN", "family": "amorphous insulators on GaN and silicon carbide", "design": {"channel": "GaN", "host": "Al", "guest": "Mg", "share": 0.4, "nitrogen": 0.1}, "what": "one periodic stack of amorphous Al₀.₆Mg₀.₄O₁.₁₁N₀.₁₂ and GaN(0001), with two interfaces", "formula": "Al36Ga120Mg24H18N128O75", "method": "Quenched from the melt with the learned potential PET-MAD, and partly relaxed in r²SCAN with the channel's inner planes held. The barriers use this stack's line-up, HSE06 edges for the channel, and dielectric-dependent PBE0 edges for the vibrating glass. The channel is two mirrored halves, whose backs are capped with hydrogen and face each other across a gap.", "check_against_measurements": {"summary": "Barriers for holes were compared with 18 photoemission values from three groups, mostly of simple oxides on GaN. A change of insulator within one group's values was 0.63 eV off, against 1.03 eV for predicting no change, but among the metal oxides alone it was hardly better than predicting no change. Barriers for electrons failed the same check (1.6 eV off, no better than no change), and oxynitrides, the interface's own dipole and the other properties are unchecked.", "properties": {"barrier for holes": {"bar": "missed, with an error in a change of 0.63 eV, where 0.5 was allowed and predicting no change gives 1.03", "least_change_taken_as_resolved": "0.65 eV"}}, "failed": {"barrier for electrons": "an error in a change of 1.63 eV, against a bar of 0.50 and 1.60 for predicting no change"}}, "known_limit": "Against 12 measured cases on GaN and SiC, ten of this method's conduction edges were within about 0.8 eV, as often high as low. MgO's was about 3 eV too low, and that of an oxide of Al and Ti 1.5 eV too high. So a change in the barrier for electrons between insulators was no better than predicting none.", "caveats": ["By our own rule, a cell is partly crystallised if its cations' strongest Bragg peak is over half a perfect crystal's. Glassy ones have 0.15 to 0.4 of it, and some lie between.", "The hybrid's gaps of these glasses can miss those of real films by about 2 eV either way. Silica's is 9.9 eV against a measured 8.9 (Afanas'ev and Stesmans, 2000), and MgO's barriers on GaN are 2.3 eV for holes and 0.1 for electrons, against a measured 1.2 and 2.8 (Supardan and colleagues, 2019)."], "against_photoemission": "This very pair wasn't compared. In the check's Al₂O₃ on GaN, the insulator's conduction edge over the channel's valence edge is 0.13 eV above the median of 3 series of measurements (whose values span 0.8 eV), and the barrier for holes is within 0.1 eV of the median of 2 series of measurements (whose values span 0.8 eV). In the check's Al₀.₆₄Ti₀.₃₆O₁.₆₈ on GaN, the insulator's conduction edge over the channel's valence edge is 1.55 eV above one group's measured value, and the barrier for holes is 0.66 eV above one group's measured value. Nitrogen moves the valence edge, and this design may miss by another amount.", "quench_ps": 14.1, "partly_crystallised": false, "strongest_bragg_peak_of_the_cations": 0.236, "barriers_ev": {"electrons": 1.923, "holes": 0.823}, "r2scan_gap_at_one_k_point_ev": 1.702, "largest_force_left_ev_angstrom": 0.032, "structure_from_learned_potential": {"lattice_angstrom": [[9.567, 5.524, 0.0], [-9.567, 5.524, 0.0], [0.0, 0.0, 45.949]], "sites_fractional": [["Ga", 0.996, 0.4982, 0.6098], ["Ga", 0.1665, 0.8366, 0.6098], ["Ga", 0.9931, 0.0007, 0.609], ["Ga", 0.1593, 0.336, 0.6081], ["Ga", 0.3345, 0.6743, 0.6091], ["Ga", 0.3274, 0.1663, 0.6111], ["Ga", 0.4951, 0.504, 0.6126], ["Ga", 0.6638, 0.832, 0.6096], ["Ga", 0.4986, 0.0116, 0.6099], ["Ga", 0.6655, 0.3383, 0.6121], ["Ga", 0.8303, 0.6706, 0.6085], ["Ga", 0.8206, 0.1589, 0.612], ["N", 0.1625, 0.6669, 0.5966], ["N", 0.3289, 0.0029, 0.5956], ["N", 0.1624, 0.1687, 0.5966], ["N", 0.3297, 0.5022, 0.5968], ["N", 0.5019, 0.8431, 0.5969], ["N", 0.4956, 0.3355, 0.599], ["N", 0.6606, 0.6641, 0.5958], ["N", 0.8284, 0.9996, 0.5957], ["N", 0.6668, 0.1752, 0.5964], ["N", 0.8323, 0.5032, 0.5965], ["N", 0.9996, 0.8372, 0.5965], ["N", 0.9887, 0.3284, 0.5968], ["Ga", 0.166, 0.6666, 0.5539], ["Ga", 0.333, 0.0006, 0.5536], ["Ga", 0.1666, 0.1666, 0.5539], ["Ga", 0.3338, 0.5003, 0.554], ["Ga", 0.5009, 0.8352, 0.5541], ["Ga", 0.4998, 0.3338, 0.5551], ["Ga", 0.6654, 0.666, 0.5537], ["Ga", 0.8327, 0.0004, 0.5536], ["Ga", 0.6674, 0.1683, 0.5542], ["Ga", 0.8329, 0.4997, 0.554], ["Ga", 0.0003, 0.8339, 0.5537], ["Ga", 0.9976, 0.3321, 0.554], ["N", 0.0, 0.5, 0.5402], ["N", 0.1667, 0.8333, 0.5402], ["N", 0.0, 0.0, 0.5402], ["N", 0.1667, 0.3333, 0.5402], ["N", 0.3333, 0.6667, 0.5402], ["N", 0.3333, 0.1667, 0.5402], ["N", 0.5, 0.5, 0.5402], ["N", 0.6667, 0.8333, 0.5402], ["N", 0.5, 0.0, 0.5402], ["N", 0.6667, 0.3333, 0.5402], ["N", 0.8333, 0.6667, 0.5402], ["N", 0.8333, 0.1667, 0.5402], ["Ga", 0.0, 0.5, 0.4976], ["Ga", 0.1667, 0.8333, 0.4976], ["Ga", 0.0, 0.0, 0.4976], ["Ga", 0.1667, 0.3333, 0.4976], ["Ga", 0.3333, 0.6667, 0.4976], ["Ga", 0.3333, 0.1667, 0.4976], ["Ga", 0.5, 0.5, 0.4976], ["Ga", 0.6667, 0.8333, 0.4976], ["Ga", 0.5, 0.0, 0.4976], ["Ga", 0.6667, 0.3333, 0.4976], ["Ga", 0.8333, 0.6667, 0.4976], ["Ga", 0.8333, 0.1667, 0.4976], ["N", 0.1667, 0.6667, 0.4836], ["N", 0.3333, 1.0, 0.4836], ["N", 0.1667, 0.1667, 0.4836], ["N", 0.3333, 0.5, 0.4836], ["N", 0.5, 0.8333, 0.4836], ["N", 0.5, 0.3333, 0.4836], ["N", 0.6667, 0.6667, 0.4836], ["N", 0.8333, 1.0, 0.4836], ["N", 0.6667, 0.1667, 0.4836], ["N", 0.8333, 0.5, 0.4836], ["N", 0.0, 0.8333, 0.4836], ["N", 1.0, 0.3333, 0.4836], ["Ga", 0.1667, 0.6667, 0.4411], ["Ga", 0.3333, 1.0, 0.4411], ["Ga", 0.1667, 0.1667, 0.4411], ["Ga", 0.3333, 0.5, 0.4411], ["Ga", 0.5, 0.8333, 0.4411], ["Ga", 0.5, 0.3333, 0.4411], ["Ga", 0.6667, 0.6667, 0.4411], ["Ga", 0.8333, 1.0, 0.4411], ["Ga", 0.6667, 0.1667, 0.4411], ["Ga", 0.8333, 0.5, 0.4411], ["Ga", 0.0, 0.8333, 0.4411], ["Ga", 1.0, 0.3333, 0.4411], ["N", 0.0, 0.5, 0.4271], ["N", 0.1667, 0.8333, 0.4271], ["N", 0.0, 0.0, 0.4271], ["N", 0.1667, 0.3333, 0.4271], ["N", 0.3333, 0.6667, 0.4271], ["N", 0.3333, 0.1667, 0.4271], ["N", 0.5, 0.5, 0.4271], ["N", 0.6667, 0.8333, 0.4271], ["N", 0.5, 0.0, 0.4271], ["N", 0.6667, 0.3333, 0.4271], ["N", 0.8333, 0.6667, 0.4271], ["N", 0.8333, 0.1667, 0.4271], ["Ga", 0.0, 0.5, 0.3845], ["Ga", 0.1667, 0.8333, 0.3845], ["Ga", 0.0, 0.0, 0.3845], ["Ga", 0.1667, 0.3333, 0.3845], ["Ga", 0.3333, 0.6667, 0.3845], ["Ga", 0.3333, 0.1667, 0.3845], ["Ga", 0.5, 0.5, 0.3845], ["Ga", 0.6667, 0.8333, 0.3845], ["Ga", 0.5, 0.0, 0.3845], ["Ga", 0.6667, 0.3333, 0.3845], ["Ga", 0.8333, 0.6667, 0.3845], ["Ga", 0.8333, 0.1667, 0.3845], ["N", 0.1667, 0.6667, 0.3706], ["N", 0.3333, 1.0, 0.3706], ["N", 0.1667, 0.1667, 0.3706], ["N", 0.3333, 0.5, 0.3706], ["N", 0.5, 0.8333, 0.3706], ["N", 0.5, 0.3333, 0.3706], ["N", 0.6667, 0.6667, 0.3706], ["N", 0.8333, 1.0, 0.3706], ["N", 0.6667, 0.1667, 0.3706], ["N", 0.8333, 0.5, 0.3706], ["N", 0.0, 0.8333, 0.3706], ["N", 1.0, 0.3333, 0.3706], ["H", 0.3333, 1.0, 0.3484], ["H", 0.1667, 0.1667, 0.3484], ["H", 0.3333, 0.5, 0.3484], ["H", 0.5, 0.8333, 0.3484], ["H", 0.6667, 0.6667, 0.3484], ["H", 0.6667, 0.1667, 0.3484], ["H", 0.8333, 0.5, 0.3484], ["H", 0.0, 0.8333, 0.3484], ["H", 1.0, 0.3333, 0.3484], ["Ga", 0.0078, 0.4962, 0.0005], ["Ga", 0.1663, 0.8262, 0.9985], ["Ga", 0.0126, 0.0007, 0.9956], ["Ga", 0.1749, 0.3327, 0.9998], ["Ga", 0.3374, 0.665, 0.9985], ["Ga", 0.3467, 0.166, 0.0001], ["Ga", 0.5054, 0.493, 0.001], ["Ga", 0.6645, 0.8224, 0.002], ["Ga", 0.5084, 0.9939, 0.9991], ["Ga", 0.6779, 0.3302, 0.0039], ["Ga", 0.8363, 0.6645, 0.0003], ["Ga", 0.8404, 0.1595, 0.0026], ["N", 0.1695, 0.6639, 0.0138], ["N", 0.3376, 0.9937, 0.012], ["N", 0.1765, 0.166, 0.013], ["N", 0.3411, 0.4996, 0.0134], ["N", 0.5008, 0.8274, 0.0149], ["N", 0.5097, 0.3303, 0.0154], ["N", 0.6699, 0.6596, 0.0152], ["N", 0.8392, 0.991, 0.0126], ["N", 0.6726, 0.16, 0.0148], ["N", 0.8435, 0.5008, 0.0142], ["N", 0.004, 0.8333, 0.0128], ["N", 0.0067, 0.3303, 0.0145], ["Ga", 0.1673, 0.6669, 0.0563], ["Ga", 0.3337, 0.9988, 0.0556], ["Ga", 0.1675, 0.1662, 0.0558], ["Ga", 0.3344, 0.5006, 0.0562], ["Ga", 0.4993, 0.8323, 0.0568], ["Ga", 0.5004, 0.333, 0.0573], ["Ga", 0.667, 0.6654, 0.0571], ["Ga", 0.8347, 0.9981, 0.0561], ["Ga", 0.6666, 0.1646, 0.0572], ["Ga", 0.8355, 0.5013, 0.0569], ["Ga", 0.001, 0.8343, 0.0557], ["Ga", 0.0015, 0.3337, 0.0569], ["N", 0.0, 0.5, 0.0705], ["N", 0.1667, 0.8333, 0.0705], ["N", 0.0, 0.0, 0.0705], ["N", 0.1667, 0.3333, 0.0705], ["N", 0.3333, 0.6667, 0.0705], ["N", 0.3333, 0.1667, 0.0705], ["N", 0.5, 0.5, 0.0705], ["N", 0.6667, 0.8333, 0.0705], ["N", 0.5, 0.0, 0.0705], ["N", 0.6667, 0.3333, 0.0705], ["N", 0.8333, 0.6667, 0.0705], ["N", 0.8333, 0.1667, 0.0705], ["Ga", 0.0, 0.5, 0.113], ["Ga", 0.1667, 0.8333, 0.113], ["Ga", 0.0, 0.0, 0.113], ["Ga", 0.1667, 0.3333, 0.113], ["Ga", 0.3333, 0.6667, 0.113], ["Ga", 0.3333, 0.1667, 0.113], ["Ga", 0.5, 0.5, 0.113], ["Ga", 0.6667, 0.8333, 0.113], ["Ga", 0.5, 0.0, 0.113], ["Ga", 0.6667, 0.3333, 0.113], ["Ga", 0.8333, 0.6667, 0.113], ["Ga", 0.8333, 0.1667, 0.113], ["N", 0.1667, 0.6667, 0.127], ["N", 0.3333, 1.0, 0.127], ["N", 0.1667, 0.1667, 0.127], ["N", 0.3333, 0.5, 0.127], ["N", 0.5, 0.8333, 0.127], ["N", 0.5, 0.3333, 0.127], ["N", 0.6667, 0.6667, 0.127], ["N", 0.8333, 1.0, 0.127], ["N", 0.6667, 0.1667, 0.127], ["N", 0.8333, 0.5, 0.127], ["N", 0.0, 0.8333, 0.127], ["N", 1.0, 0.3333, 0.127], ["Ga", 0.1667, 0.6667, 0.1696], ["Ga", 0.3333, 1.0, 0.1696], ["Ga", 0.1667, 0.1667, 0.1696], ["Ga", 0.3333, 0.5, 0.1696], ["Ga", 0.5, 0.8333, 0.1696], ["Ga", 0.5, 0.3333, 0.1696], ["Ga", 0.6667, 0.6667, 0.1696], ["Ga", 0.8333, 1.0, 0.1696], ["Ga", 0.6667, 0.1667, 0.1696], ["Ga", 0.8333, 0.5, 0.1696], ["Ga", 0.0, 0.8333, 0.1696], ["Ga", 1.0, 0.3333, 0.1696], ["N", 0.0, 0.5, 0.1835], ["N", 0.1667, 0.8333, 0.1835], ["N", 0.0, 0.0, 0.1835], ["N", 0.1667, 0.3333, 0.1835], ["N", 0.3333, 0.6667, 0.1835], ["N", 0.3333, 0.1667, 0.1835], ["N", 0.5, 0.5, 0.1835], ["N", 0.6667, 0.8333, 0.1835], ["N", 0.5, 0.0, 0.1835], ["N", 0.6667, 0.3333, 0.1835], ["N", 0.8333, 0.6667, 0.1835], ["N", 0.8333, 0.1667, 0.1835], ["Ga", 0.0, 0.5, 0.2261], ["Ga", 0.1667, 0.8333, 0.2261], ["Ga", 0.0, 0.0, 0.2261], ["Ga", 0.1667, 0.3333, 0.2261], ["Ga", 0.3333, 0.6667, 0.2261], ["Ga", 0.3333, 0.1667, 0.2261], ["Ga", 0.5, 0.5, 0.2261], ["Ga", 0.6667, 0.8333, 0.2261], ["Ga", 0.5, 0.0, 0.2261], ["Ga", 0.6667, 0.3333, 0.2261], ["Ga", 0.8333, 0.6667, 0.2261], ["Ga", 0.8333, 0.1667, 0.2261], ["N", 0.1667, 0.6667, 0.24], ["N", 0.3333, 1.0, 0.24], ["N", 0.1667, 0.1667, 0.24], ["N", 0.3333, 0.5, 0.24], ["N", 0.5, 0.8333, 0.24], ["N", 0.5, 0.3333, 0.24], ["N", 0.6667, 0.6667, 0.24], ["N", 0.8333, 1.0, 0.24], ["N", 0.6667, 0.1667, 0.24], ["N", 0.8333, 0.5, 0.24], ["N", 0.0, 0.8333, 0.24], ["N", 1.0, 0.3333, 0.24], ["H", 0.3333, 1.0, 0.2622], ["H", 0.1667, 0.1667, 0.2622], ["H", 0.3333, 0.5, 0.2622], ["H", 0.5, 0.8333, 0.2622], ["H", 0.6667, 0.6667, 0.2622], ["H", 0.6667, 0.1667, 0.2622], ["H", 0.8333, 0.5, 0.2622], ["H", 0.0, 0.8333, 0.2622], ["H", 1.0, 0.3333, 0.2622], ["O", 0.2127, 0.9767, 0.7006], ["Al", 0.5946, 0.3489, 0.686], ["Mg", 0.9807, 0.7184, 0.8732], ["Al", 0.0764, 0.5903, 0.8167], ["N", 0.0557, 0.9786, 0.8015], ["O", 0.7938, 0.2717, 0.9116], ["O", 0.2981, 0.6539, 0.9596], ["O", 0.8733, 0.83, 0.8565], ["Al", 0.8451, 0.2031, 0.881], ["Al", 0.0642, 0.396, 0.6743], ["O", 0.9925, 0.4905, 0.6514], ["O", 0.293, 0.2736, 0.9009], ["N", 0.9104, 0.448, 0.8068], ["O", 0.9966, 0.6559, 0.6904], ["Mg", 0.4889, 0.4454, 0.8932], ["Al", 0.3273, 0.0035, 0.6694], ["O", 0.4458, 0.5126, 0.8584], ["O", 0.5253, 0.1554, 0.7495], ["N", 0.2075, 0.4887, 0.903], ["Mg", 0.446, 0.3893, 0.8203], ["O", 0.6974, 0.9806, 0.6976], ["O", 0.6233, 0.6466, 0.9089], ["Mg", 0.0247, 0.8449, 0.6776], ["O", 0.5897, 0.4473, 0.7568], ["Mg", 0.7517, 0.4768, 0.7787], ["Mg", 0.3948, 0.6141, 0.8245], ["Al", 0.1868, 0.495, 0.9426], ["N", 0.4756, 0.8445, 0.9081], ["O", 0.9986, 0.4701, 0.9575], ["Al", 0.7646, 0.4051, 0.891], ["O", 0.1113, 0.6331, 0.8547], ["O", 0.5587, 0.6184, 0.8085], ["Al", 0.9811, 0.7997, 0.786], ["O", 0.9646, 0.7814, 0.7473], ["Mg", 0.925, 0.3202, 0.7779], ["O", 0.2691, 0.3957, 0.8068], ["Al", 0.7814, 0.4159, 0.834], ["N", 0.2901, 0.215, 0.7605], ["O", 0.4372, 0.777, 0.8516], ["O", 0.6133, 0.7642, 0.9635], ["O", 0.8588, 0.1705, 0.9619], ["Mg", 0.7427, 0.0414, 0.8221], ["O", 0.2852, 0.944, 0.7715], ["O", 0.5371, 0.4775, 0.9604], ["Mg", 0.0959, 0.2727, 0.8283], ["O", 0.7559, 0.2937, 0.8612], ["Al", 0.6581, 0.6461, 0.9462], ["Al", 0.2176, 0.5268, 0.7331], ["O", 0.6638, 0.2359, 0.696], ["Mg", 0.9804, 0.1913, 0.727], ["O", 0.8146, 0.6548, 0.9601], ["Al", 0.5947, 0.8829, 0.938], ["O", 0.4428, 0.2849, 0.7073], ["O", 0.1474, 0.9018, 0.8566], ["O", 0.7671, 0.097, 0.6506], ["O", 0.9845, 0.016, 0.6505], ["Al", 0.6116, 0.0676, 0.6769], ["Mg", 0.2826, 0.8295, 0.8476], ["Al", 0.0414, 0.9696, 0.8431], ["O", 0.2588, 0.6649, 0.8047], ["O", 0.0842, 0.7336, 0.798], ["O", 0.498, 0.54, 0.6528], ["O", 0.8538, 0.4449, 0.7436], ["Al", 0.8384, 0.3075, 0.9476], ["Mg", 0.5508, 0.5631, 0.7314], ["O", 0.3626, 0.5169, 0.7469], ["Mg", 0.5221, 0.1577, 0.826], ["Al", 0.8528, 0.5435, 0.6673], ["Al", 0.5554, 0.3325, 0.9468], ["Al", 0.6836, 0.7352, 0.7846], ["Al", 0.8077, 0.9673, 0.6691], ["O", 0.2832, 0.143, 0.6515], ["O", 0.6949, 0.535, 0.6927], ["O", 0.1016, 0.3611, 0.7535], ["Al", 0.5996, 0.8404, 0.7235], ["O", 0.6984, 0.3254, 0.963], ["O", 0.5366, 0.6865, 0.6975], ["O", 0.9354, 0.3051, 0.7002], ["O", 0.618, 0.0855, 0.8019], ["O", 0.3926, 0.2021, 0.9606], ["O", 0.7882, 0.5414, 0.8609], ["Al", 0.921, 0.0803, 0.9382], ["O", 0.1873, 0.3502, 0.9595], ["O", 0.1863, 0.6659, 0.7449], ["O", 0.8481, 0.8455, 0.6933], ["N", 0.2205, 0.5321, 0.6931], ["O", 0.9387, 0.1755, 0.8025], ["O", 0.1037, 0.1446, 0.8573], ["Al", 0.7994, 0.2957, 0.7221], ["Al", 0.9316, 0.028, 0.7857], ["Al", 0.6135, 0.0736, 0.7643], ["O", 0.1857, 0.8498, 0.6504], ["O", 0.6932, 0.3893, 0.6515], ["O", 0.351, 0.1658, 0.82], ["Al", 0.1429, 0.2832, 0.8876], ["O", 0.4427, 0.0231, 0.8605], ["O", 0.9443, 0.0219, 0.7475], ["Mg", 0.2397, 0.2148, 0.9416], ["O", 0.6086, 0.3743, 0.91], ["Mg", 0.9957, 0.633, 0.7319], ["O", 0.6917, 0.8162, 0.6488], ["O", 0.8381, 0.6795, 0.6489], ["Al", 0.1403, 0.1693, 0.6627], ["O", 0.4348, 0.9553, 0.6917], ["O", 0.2599, 0.9934, 0.9166], ["O", 0.3412, 0.6902, 0.6484], ["O", 0.7216, 0.038, 0.865], ["O", 0.1089, 0.1842, 0.6986], ["O", 0.1309, 0.316, 0.6487], ["Mg", 0.4143, 0.6535, 0.8875], ["O", 0.9625, 0.7921, 0.9119], ["N", 0.0472, 0.0337, 0.9542], ["Mg", 0.3471, 0.8854, 0.9344], ["Mg", 0.7162, 0.6515, 0.8375], ["Al", 0.3908, 0.6007, 0.673], ["O", 0.7642, 0.9055, 0.7994], ["Al", 0.8619, 0.8497, 0.7324], ["O", 0.7884, 0.1755, 0.7494], ["Al", 0.0978, 0.917, 0.9342], ["O", 0.5163, 0.9065, 0.7467], ["O", 0.5234, 0.97, 0.9601], ["O", 0.9792, 0.1824, 0.9064], ["Al", 0.4731, 0.2795, 0.7468], ["Mg", 0.377, 0.9685, 0.731], ["O", 0.4964, 0.078, 0.647], ["N", 0.683, 0.7619, 0.7457], ["Mg", 0.2968, 0.0722, 0.8774], ["O", 0.1366, 0.8055, 0.9577], ["Al", 0.6796, 0.6727, 0.6715], ["Al", 0.076, 0.5031, 0.8818], ["Mg", 0.1783, 0.6813, 0.6711], ["Al", 0.2366, 0.7674, 0.7773], ["Mg", 0.9627, 0.6376, 0.9383], ["Al", 0.2605, 0.3648, 0.7687], ["O", 0.0199, 0.3346, 0.8632], ["O", 0.6239, 0.3714, 0.8165], ["O", 0.949, 0.5342, 0.901], ["O", 0.808, 0.6773, 0.7961], ["Al", 0.5345, 0.9354, 0.8733], ["Mg", 0.803, 0.8229, 0.8968], ["Al", 0.2493, 0.0774, 0.789], ["Mg", 0.2344, 0.1452, 0.7188], ["O", 0.7679, 0.9403, 0.9247]]}, "structure_after_r2scan": {"lattice_angstrom": [[9.567, 5.524, 0.0], [-9.567, 5.524, 0.0], [0.0, 0.0, 45.949]], "sites_fractional": [["Ga", 0.9954, 0.4993, 0.6102], ["Ga", 0.1665, 0.8378, 0.6101], ["Ga", 0.9932, 0.0023, 0.6094], ["Ga", 0.1591, 0.3374, 0.6085], ["Ga", 0.3339, 0.6754, 0.6095], ["Ga", 0.3273, 0.1674, 0.6113], ["Ga", 0.4951, 0.5057, 0.6129], ["Ga", 0.6639, 0.8333, 0.6099], ["Ga", 0.4984, 0.0126, 0.6103], ["Ga", 0.665, 0.3395, 0.6124], ["Ga", 0.8302, 0.6717, 0.6088], ["Ga", 0.8202, 0.16, 0.6122], ["N", 0.1623, 0.6681, 0.5967], ["N", 0.329, 0.0041, 0.5957], ["N", 0.1623, 0.1701, 0.5966], ["N", 0.3294, 0.5036, 0.5969], ["N", 0.5017, 0.844, 0.597], ["N", 0.4952, 0.3369, 0.599], ["N", 0.6608, 0.6655, 0.5959], ["N", 0.8285, 0.0008, 0.5958], ["N", 0.6662, 0.176, 0.5965], ["N", 0.832, 0.5042, 0.5966], ["N", 0.9996, 0.8386, 0.5967], ["N", 0.9886, 0.3298, 0.5969], ["Ga", 0.1659, 0.6667, 0.5542], ["Ga", 0.333, 0.0007, 0.5539], ["Ga", 0.1665, 0.1668, 0.5541], ["Ga", 0.3337, 0.5005, 0.5543], ["Ga", 0.5009, 0.8355, 0.5543], ["Ga", 0.4997, 0.3341, 0.5554], ["Ga", 0.6654, 0.666, 0.5539], ["Ga", 0.8327, 0.0005, 0.5539], ["Ga", 0.6673, 0.1684, 0.5544], ["Ga", 0.833, 0.4999, 0.5543], ["Ga", 0.0004, 0.8342, 0.5541], ["Ga", 0.9974, 0.3322, 0.5543], ["N", 0.0, 0.5, 0.5402], ["N", 0.1667, 0.8333, 0.5402], ["N", 0.0, 0.0, 0.5402], ["N", 0.1667, 0.3333, 0.5402], ["N", 0.3333, 0.6667, 0.5402], ["N", 0.3333, 0.1667, 0.5402], ["N", 0.5, 0.5, 0.5402], ["N", 0.6667, 0.8333, 0.5402], ["N", 0.5, 0.0, 0.5402], ["N", 0.6667, 0.3333, 0.5402], ["N", 0.8333, 0.6667, 0.5402], ["N", 0.8333, 0.1667, 0.5402], ["Ga", 0.0, 0.5, 0.4976], ["Ga", 0.1667, 0.8333, 0.4976], ["Ga", 0.0, 0.0, 0.4976], ["Ga", 0.1667, 0.3333, 0.4976], ["Ga", 0.3333, 0.6667, 0.4976], ["Ga", 0.3333, 0.1667, 0.4976], ["Ga", 0.5, 0.5, 0.4976], ["Ga", 0.6667, 0.8333, 0.4976], ["Ga", 0.5, 0.0, 0.4976], ["Ga", 0.6667, 0.3333, 0.4976], ["Ga", 0.8333, 0.6667, 0.4976], ["Ga", 0.8333, 0.1667, 0.4976], ["N", 0.1667, 0.6667, 0.4836], ["N", 0.3333, 1.0, 0.4836], ["N", 0.1667, 0.1667, 0.4836], ["N", 0.3333, 0.5, 0.4836], ["N", 0.5, 0.8333, 0.4836], ["N", 0.5, 0.3333, 0.4836], ["N", 0.6667, 0.6667, 0.4836], ["N", 0.8333, 1.0, 0.4836], ["N", 0.6667, 0.1667, 0.4836], ["N", 0.8333, 0.5, 0.4836], ["N", 0.0, 0.8333, 0.4836], ["N", 1.0, 0.3333, 0.4836], ["Ga", 0.1667, 0.6667, 0.4411], ["Ga", 0.3333, 1.0, 0.4411], ["Ga", 0.1667, 0.1667, 0.4411], ["Ga", 0.3333, 0.5, 0.4411], ["Ga", 0.5, 0.8333, 0.4411], ["Ga", 0.5, 0.3333, 0.4411], ["Ga", 0.6667, 0.6667, 0.4411], ["Ga", 0.8333, 1.0, 0.4411], ["Ga", 0.6667, 0.1667, 0.4411], ["Ga", 0.8333, 0.5, 0.4411], ["Ga", 0.0, 0.8333, 0.4411], ["Ga", 1.0, 0.3333, 0.4411], ["N", 0.0, 0.5, 0.4271], ["N", 0.1667, 0.8333, 0.4271], ["N", 0.0, 0.0, 0.4271], ["N", 0.1667, 0.3333, 0.4271], ["N", 0.3333, 0.6667, 0.4271], ["N", 0.3333, 0.1667, 0.4271], ["N", 0.5, 0.5, 0.4271], ["N", 0.6667, 0.8333, 0.4271], ["N", 0.5, 0.0, 0.4271], ["N", 0.6667, 0.3333, 0.4271], ["N", 0.8333, 0.6667, 0.4271], ["N", 0.8333, 0.1667, 0.4271], ["Ga", 0.0, 0.5, 0.3845], ["Ga", 0.1667, 0.8333, 0.3845], ["Ga", 0.0, 0.0, 0.3845], ["Ga", 0.1667, 0.3333, 0.3845], ["Ga", 0.3333, 0.6667, 0.3845], ["Ga", 0.3333, 0.1667, 0.3845], ["Ga", 0.5, 0.5, 0.3845], ["Ga", 0.6667, 0.8333, 0.3845], ["Ga", 0.5, 0.0, 0.3845], ["Ga", 0.6667, 0.3333, 0.3845], ["Ga", 0.8333, 0.6667, 0.3845], ["Ga", 0.8333, 0.1667, 0.3845], ["N", 0.1667, 0.6667, 0.3706], ["N", 0.3333, 1.0, 0.3706], ["N", 0.1667, 0.1667, 0.3706], ["N", 0.3333, 0.5, 0.3706], ["N", 0.5, 0.8333, 0.3706], ["N", 0.5, 0.3333, 0.3706], ["N", 0.6667, 0.6667, 0.3706], ["N", 0.8333, 1.0, 0.3706], ["N", 0.6667, 0.1667, 0.3706], ["N", 0.8333, 0.5, 0.3706], ["N", 0.0, 0.8333, 0.3706], ["N", 1.0, 0.3333, 0.3706], ["H", 0.3333, 1.0, 0.3484], ["H", 0.1667, 0.1667, 0.3484], ["H", 0.3333, 0.5, 0.3484], ["H", 0.5, 0.8333, 0.3484], ["H", 0.6667, 0.6667, 0.3484], ["H", 0.6667, 0.1667, 0.3484], ["H", 0.8333, 0.5, 0.3484], ["H", 0.0, 0.8333, 0.3484], ["H", 1.0, 0.3333, 0.3484], ["Ga", 0.0056, 0.4965, 0.0003], ["Ga", 0.1638, 0.826, 0.9983], ["Ga", 0.0096, 0.0009, 0.9956], ["Ga", 0.1722, 0.3327, 0.9997], ["Ga", 0.3351, 0.6644, 0.9986], ["Ga", 0.3441, 0.1663, 0.0], ["Ga", 0.5029, 0.4932, 0.0009], ["Ga", 0.6615, 0.8224, 0.0018], ["Ga", 0.5057, 0.9939, 0.9992], ["Ga", 0.6751, 0.3305, 0.0036], ["Ga", 0.8336, 0.6647, 0.0003], ["Ga", 0.838, 0.1601, 0.0024], ["N", 0.1672, 0.6639, 0.0139], ["N", 0.3352, 0.9939, 0.0121], ["N", 0.1742, 0.1661, 0.013], ["N", 0.3389, 0.4989, 0.0136], ["N", 0.4987, 0.8275, 0.015], ["N", 0.5076, 0.3307, 0.0154], ["N", 0.6674, 0.6598, 0.0152], ["N", 0.8364, 0.9913, 0.0126], ["N", 0.6706, 0.1608, 0.0148], ["N", 0.8412, 0.5008, 0.0142], ["N", 0.0017, 0.8332, 0.0129], ["N", 0.0045, 0.3305, 0.0145], ["Ga", 0.167, 0.6669, 0.0561], ["Ga", 0.3333, 0.9987, 0.0555], ["Ga", 0.1673, 0.1664, 0.0557], ["Ga", 0.3341, 0.5005, 0.0561], ["Ga", 0.499, 0.8323, 0.0567], ["Ga", 0.5003, 0.3331, 0.0573], ["Ga", 0.6667, 0.6656, 0.057], ["Ga", 0.8345, 0.9981, 0.0559], ["Ga", 0.6664, 0.1648, 0.057], ["Ga", 0.8353, 0.5013, 0.0567], ["Ga", 0.0007, 0.8343, 0.0555], ["Ga", 0.0013, 0.3338, 0.0568], ["N", 0.0, 0.5, 0.0705], ["N", 0.1667, 0.8333, 0.0705], ["N", 0.0, 0.0, 0.0705], ["N", 0.1667, 0.3333, 0.0705], ["N", 0.3333, 0.6667, 0.0705], ["N", 0.3333, 0.1667, 0.0705], ["N", 0.5, 0.5, 0.0705], ["N", 0.6667, 0.8333, 0.0705], ["N", 0.5, 0.0, 0.0705], ["N", 0.6667, 0.3333, 0.0705], ["N", 0.8333, 0.6667, 0.0705], ["N", 0.8333, 0.1667, 0.0705], ["Ga", 0.0, 0.5, 0.113], ["Ga", 0.1667, 0.8333, 0.113], ["Ga", 0.0, 0.0, 0.113], ["Ga", 0.1667, 0.3333, 0.113], ["Ga", 0.3333, 0.6667, 0.113], ["Ga", 0.3333, 0.1667, 0.113], ["Ga", 0.5, 0.5, 0.113], ["Ga", 0.6667, 0.8333, 0.113], ["Ga", 0.5, 0.0, 0.113], ["Ga", 0.6667, 0.3333, 0.113], ["Ga", 0.8333, 0.6667, 0.113], ["Ga", 0.8333, 0.1667, 0.113], ["N", 0.1667, 0.6667, 0.127], ["N", 0.3333, 1.0, 0.127], ["N", 0.1667, 0.1667, 0.127], ["N", 0.3333, 0.5, 0.127], ["N", 0.5, 0.8333, 0.127], ["N", 0.5, 0.3333, 0.127], ["N", 0.6667, 0.6667, 0.127], ["N", 0.8333, 1.0, 0.127], ["N", 0.6667, 0.1667, 0.127], ["N", 0.8333, 0.5, 0.127], ["N", 0.0, 0.8333, 0.127], ["N", 1.0, 0.3333, 0.127], ["Ga", 0.1667, 0.6667, 0.1696], ["Ga", 0.3333, 1.0, 0.1696], ["Ga", 0.1667, 0.1667, 0.1696], ["Ga", 0.3333, 0.5, 0.1696], ["Ga", 0.5, 0.8333, 0.1696], ["Ga", 0.5, 0.3333, 0.1696], ["Ga", 0.6667, 0.6667, 0.1696], ["Ga", 0.8333, 1.0, 0.1696], ["Ga", 0.6667, 0.1667, 0.1696], ["Ga", 0.8333, 0.5, 0.1696], ["Ga", 0.0, 0.8333, 0.1696], ["Ga", 1.0, 0.3333, 0.1696], ["N", 0.0, 0.5, 0.1835], ["N", 0.1667, 0.8333, 0.1835], ["N", 0.0, 0.0, 0.1835], ["N", 0.1667, 0.3333, 0.1835], ["N", 0.3333, 0.6667, 0.1835], ["N", 0.3333, 0.1667, 0.1835], ["N", 0.5, 0.5, 0.1835], ["N", 0.6667, 0.8333, 0.1835], ["N", 0.5, 0.0, 0.1835], ["N", 0.6667, 0.3333, 0.1835], ["N", 0.8333, 0.6667, 0.1835], ["N", 0.8333, 0.1667, 0.1835], ["Ga", 0.0, 0.5, 0.2261], ["Ga", 0.1667, 0.8333, 0.2261], ["Ga", 0.0, 0.0, 0.2261], ["Ga", 0.1667, 0.3333, 0.2261], ["Ga", 0.3333, 0.6667, 0.2261], ["Ga", 0.3333, 0.1667, 0.2261], ["Ga", 0.5, 0.5, 0.2261], ["Ga", 0.6667, 0.8333, 0.2261], ["Ga", 0.5, 0.0, 0.2261], ["Ga", 0.6667, 0.3333, 0.2261], ["Ga", 0.8333, 0.6667, 0.2261], ["Ga", 0.8333, 0.1667, 0.2261], ["N", 0.1667, 0.6667, 0.24], ["N", 0.3333, 1.0, 0.24], ["N", 0.1667, 0.1667, 0.24], ["N", 0.3333, 0.5, 0.24], ["N", 0.5, 0.8333, 0.24], ["N", 0.5, 0.3333, 0.24], ["N", 0.6667, 0.6667, 0.24], ["N", 0.8333, 1.0, 0.24], ["N", 0.6667, 0.1667, 0.24], ["N", 0.8333, 0.5, 0.24], ["N", 0.0, 0.8333, 0.24], ["N", 1.0, 0.3333, 0.24], ["H", 0.3333, 1.0, 0.2622], ["H", 0.1667, 0.1667, 0.2622], ["H", 0.3333, 0.5, 0.2622], ["H", 0.5, 0.8333, 0.2622], ["H", 0.6667, 0.6667, 0.2622], ["H", 0.6667, 0.1667, 0.2622], ["H", 0.8333, 0.5, 0.2622], ["H", 0.0, 0.8333, 0.2622], ["H", 1.0, 0.3333, 0.2622], ["O", 0.2096, 0.9796, 0.7004], ["Al", 0.5929, 0.3517, 0.6862], ["Mg", 0.9758, 0.7201, 0.8731], ["Al", 0.071, 0.5922, 0.8169], ["N", 0.0536, 0.9824, 0.8016], ["O", 0.7885, 0.272, 0.9115], ["O", 0.2942, 0.6501, 0.9601], ["O", 0.8704, 0.8321, 0.8565], ["Al", 0.84, 0.2042, 0.8809], ["Al", 0.0638, 0.3997, 0.6747], ["O", 0.9919, 0.4934, 0.6515], ["O", 0.2881, 0.2759, 0.9013], ["N", 0.9053, 0.4502, 0.8067], ["O", 0.9955, 0.6591, 0.6906], ["Mg", 0.4816, 0.447, 0.8929], ["Al", 0.326, 0.0068, 0.6698], ["O", 0.429, 0.5102, 0.8589], ["O", 0.523, 0.1589, 0.7496], ["N", 0.2008, 0.488, 0.9032], ["Mg", 0.4406, 0.3912, 0.8207], ["O", 0.6952, 0.9831, 0.6976], ["O", 0.6188, 0.6465, 0.909], ["Mg", 0.0231, 0.8475, 0.6779], ["O", 0.5881, 0.4504, 0.7567], ["Mg", 0.7501, 0.4804, 0.7787], ["Mg", 0.3907, 0.6165, 0.8246], ["Al", 0.1828, 0.4938, 0.9426], ["N", 0.4688, 0.8453, 0.908], ["O", 0.9936, 0.4697, 0.9578], ["Al", 0.7592, 0.4056, 0.8909], ["O", 0.1062, 0.6342, 0.855], ["O", 0.5573, 0.6226, 0.8093], ["Al", 0.9788, 0.804, 0.7859], ["O", 0.9638, 0.7871, 0.7472], ["Mg", 0.924, 0.3244, 0.7782], ["O", 0.2657, 0.3977, 0.8068], ["Al", 0.7766, 0.4168, 0.8339], ["N", 0.2887, 0.2183, 0.7609], ["O", 0.4325, 0.7797, 0.8514], ["O", 0.6089, 0.7637, 0.9634], ["O", 0.8542, 0.1712, 0.9618], ["Mg", 0.74, 0.0453, 0.8222], ["O", 0.2845, 0.9472, 0.7724], ["O", 0.5331, 0.4773, 0.9605], ["Mg", 0.0941, 0.275, 0.8285], ["O", 0.7503, 0.2943, 0.861], ["Al", 0.6534, 0.6456, 0.9461], ["Al", 0.2171, 0.5316, 0.7334], ["O", 0.663, 0.2397, 0.6959], ["Mg", 0.9785, 0.1955, 0.7273], ["O", 0.8093, 0.6541, 0.9602], ["Al", 0.5875, 0.881, 0.9378], ["O", 0.4402, 0.2868, 0.7072], ["O", 0.1425, 0.9026, 0.8565], ["O", 0.7657, 0.0985, 0.6505], ["O", 0.984, 0.0191, 0.6506], ["Al", 0.6101, 0.0705, 0.6774], ["Mg", 0.2785, 0.8319, 0.8475], ["Al", 0.0383, 0.9722, 0.8431], ["O", 0.2534, 0.6664, 0.805], ["O", 0.079, 0.7347, 0.7978], ["O", 0.4975, 0.5439, 0.6528], ["O", 0.8524, 0.4494, 0.7433], ["Al", 0.8339, 0.308, 0.9474], ["Mg", 0.5489, 0.5673, 0.732], ["O", 0.3613, 0.5205, 0.7472], ["Mg", 0.5189, 0.1605, 0.8263], ["Al", 0.8506, 0.5466, 0.6679], ["Al", 0.5503, 0.3325, 0.9465], ["Al", 0.6801, 0.7391, 0.7849], ["Al", 0.8065, 0.9705, 0.6694], ["O", 0.2818, 0.1451, 0.6515], ["O", 0.6944, 0.5381, 0.6926], ["O", 0.1004, 0.3656, 0.7535], ["Al", 0.598, 0.8441, 0.7239], ["O", 0.6935, 0.3255, 0.9628], ["O", 0.5364, 0.6904, 0.6975], ["O", 0.9337, 0.3085, 0.7002], ["O", 0.6155, 0.0897, 0.8021], ["O", 0.3885, 0.2017, 0.9606], ["O", 0.7841, 0.5427, 0.8609], ["Al", 0.9148, 0.0799, 0.938], ["O", 0.1832, 0.349, 0.9596], ["O", 0.186, 0.6714, 0.7449], ["O", 0.8457, 0.848, 0.6934], ["N", 0.2199, 0.5353, 0.6934], ["O", 0.9367, 0.179, 0.8028], ["O", 0.1015, 0.1467, 0.8576], ["Al", 0.7982, 0.2999, 0.7222], ["Al", 0.929, 0.0319, 0.786], ["Al", 0.6116, 0.0781, 0.7645], ["O", 0.1854, 0.8527, 0.6505], ["O", 0.6913, 0.3927, 0.6515], ["O", 0.3472, 0.1683, 0.8208], ["Al", 0.1387, 0.2865, 0.8878], ["O", 0.4384, 0.0255, 0.8608], ["O", 0.9421, 0.0261, 0.7477], ["Mg", 0.2342, 0.2126, 0.9414], ["O", 0.6027, 0.3748, 0.9098], ["Mg", 0.9943, 0.6375, 0.7322], ["O", 0.6922, 0.8195, 0.6489], ["O", 0.8382, 0.6824, 0.649], ["Al", 0.1398, 0.172, 0.6632], ["O", 0.4326, 0.9588, 0.6921], ["O", 0.2529, 0.998, 0.9164], ["O", 0.341, 0.6936, 0.6486], ["O", 0.7167, 0.0387, 0.8652], ["O", 0.1054, 0.1851, 0.6988], ["O", 0.1309, 0.3189, 0.6489], ["Mg", 0.4042, 0.6535, 0.8872], ["O", 0.9569, 0.7924, 0.912], ["N", 0.0409, 0.0329, 0.9544], ["Mg", 0.347, 0.8971, 0.9334], ["Mg", 0.7182, 0.6555, 0.8368], ["Al", 0.3895, 0.6037, 0.6734], ["O", 0.7618, 0.9094, 0.7996], ["Al", 0.8599, 0.854, 0.7326], ["O", 0.7864, 0.1799, 0.7495], ["Al", 0.0918, 0.9171, 0.9342], ["O", 0.5155, 0.9107, 0.747], ["O", 0.5196, 0.9709, 0.9603], ["O", 0.9742, 0.1821, 0.9064], ["Al", 0.4707, 0.2828, 0.7468], ["Mg", 0.3748, 0.9706, 0.7316], ["O", 0.4953, 0.0794, 0.6472], ["N", 0.6813, 0.7659, 0.7459], ["Mg", 0.2908, 0.0759, 0.8768], ["O", 0.132, 0.8066, 0.9577], ["Al", 0.6787, 0.6767, 0.672], ["Al", 0.07, 0.5034, 0.8819], ["Mg", 0.1793, 0.686, 0.672], ["Al", 0.2328, 0.7698, 0.7778], ["Mg", 0.958, 0.6387, 0.9381], ["Al", 0.2586, 0.368, 0.7688], ["O", 0.0142, 0.3351, 0.8634], ["O", 0.6192, 0.3749, 0.8168], ["O", 0.9432, 0.5343, 0.9012], ["O", 0.8059, 0.6821, 0.7958], ["Al", 0.5294, 0.9366, 0.8733], ["Mg", 0.7972, 0.8233, 0.8966], ["Al", 0.2476, 0.0808, 0.7896], ["Mg", 0.2287, 0.1448, 0.7196], ["O", 0.7614, 0.9398, 0.9248]]}, "definitions": "The barrier for holes is the channel's valence edge less the insulator's, and that for electrons is the insulator's conduction edge less the channel's. By our own rule, the glass's valence edge passes over one filled level for every 20 anions, which in oxides usually puts it 0.2 to 0.7 eV under the highest, and with nitrogen can put it further. Its conduction edge passes over up to as many empty levels that are spread over fewer than ten atoms.", "run_times": ["r²SCAN and HSE06 on the channel's crystal (4 atoms): 11 s on 16 vCPUs (Intel Xeon).", "melt, quench and vibrations of the glass with PET-MAD, 6 runs (130 atoms): 2,244 to 2,586 s each on 4 vCPUs (AMD EPYC).", "r²SCAN relaxation of the glass in the DFT code, 6 runs (130 atoms): 217 to 1,119 s each on 16 vCPUs (Intel Xeon).", "levels of the glass in the DFT code, once with HSE06 and twice with dielectric-dependent PBE0, 6 runs (130 atoms): 269 to 366 s each on 16 vCPUs (Intel Xeon).", "melt and quench of the insulator on the channel with PET-MAD, 10 runs (311 atoms): 1,454 to 2,115 s each on 16 vCPUs (AMD EPYC).", "r²SCAN relaxation of the stack in the DFT code, 10 runs (401 atoms): 315 to 1,125 s each on 16 vCPUs (Intel Xeon)."]}